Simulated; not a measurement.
{"formula": "SrZnAsBr", "space_group": "R-3m", "property": "spin–orbit splittings at the band edges", "method": {"name": "r²SCAN with spin–orbit coupling", "program": "dft", "known_error": "In our tests on 11 semiconductors with no atom heavier than tellurium, r²SCAN's split-off energies were typically 5% under the measured ones (in Carrier and Wei, arXiv:cond-mat/0403409), while its gaps are usually too narrow, and its spin splittings have had only one test against measurement (Sakano et al., arXiv:1205.3005)."}, "notes": ["The bands, and so the gap, were made self-consistent with spin–orbit coupling, with no atom moved.", "The crystal has an inversion, which with time reversal keeps every level twofold, so no band's spins are split.", "Coordinates of k are in the reciprocal axes of the conventional cell."], "caution": "Some of these results are doubtful; see the notes after them.", "values": {"r²SCAN_gap_without_the_coupling_eV": 0.9, "r²SCAN_gap_with_the_coupling_eV": 0.81, "valence_top_at": "Γ", "conduction_bottom_at": "near k = (0, 0, 1.33)", "valence_spin_splitting_meV": 0, "valence_spin_splitting_coefficient_α_eV_Å": 0, "conduction_spin_splitting_meV": 0, "conduction_spin_splitting_coefficient_α_eV_Å": 0}, "structure": {"cell": {"a": 4.266, "c": 41.051}, "sites": [["Sr", "6c", 0, 0, 0.0876], ["Zn", "6c", 0, 0, 0.3107], ["As", "6c", 0, 0, 0.3733], ["Br", "6c", 0, 0, 0.2041]], "relaxed_in": "r²SCAN+rVV10", "starting_structure": "a calculated one from the Alexandria database"}, "ground_state": {"method": "r²SCAN+rVV10", "program": "dft", "energy_above_hull_meV_per_atom": 44, "magnetic_order": "none"}, "notes_on_the_results": {"notes": ["Without the coupling, the valence edge at Γ has three levels within 488 meV. With it, the second pair of levels there lies 146 meV lower than the first, and the third 607 meV lower. The closest fit to one threefold level has a split-off energy of 259 meV. That doesn't count as a value, since levels so far apart may be unrelated, and fit by chance.", "Without the coupling, the conduction edge isn't a threefold level that lies clear of the other bands, so it gets no split-off energy.", "The remaining notes are on the crystal's structure and ground state.", "At its size, the gap in r²SCAN+rVV10 is typically 20 to 40% too narrow, by our tests, and can be under half the real one."]}, "run_times": {"this_property": ["r²SCAN single point, 2 runs (8 atoms): 7 s (49 k-points) and 9 s (196 k-points) on 4 vCPUs (Intel Xeon).", "r²SCAN single point with band energies, 2 runs (8 atoms, 121 k-points): 8 s (bands at 13 k-points) and 19 s (bands at 88 k-points) on 4 vCPUs (Intel Xeon).", "r²SCAN+SOC single point with band energies (8 atoms, 100 k-points, with a search for the band edges over many further k-points): 12 s on 16 vCPUs (Intel Xeon).", "Together these used 6.1 vCPU-minutes."]}}